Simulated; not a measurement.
{"formula": "Na2Ga2GeS6", "space_group": "Fdd2", "property": "relaxed structure and ground state", "method": {"name": "r²SCAN-L", "program": "VASP 6.6.1", "in_general": "The crystal is relaxed with density functional theory in VASP, a plane-wave PAW code, using r²SCAN-L, a meta-GGA functional that takes the density's Laplacian in place of the orbitals' kinetic energy, with spin. DFT starts from a learned potential's guess (PET-MAD or PET-OMat) where that lies near the starting structure, and from the starting structure too where the guess goes far. A few collinear magnetic orders are tried wherever a moment survives, and the relaxation keeps the starting symmetry unless such an order lowers it. All this is at 0 K, for perfectly ordered crystals, without zero-point energy, spin–orbit coupling, a Hubbard U or long-range dispersion forces. VASP gives the energies, forces and stresses, and our own optimiser moves the atoms and the cell, with the stress corrected for the finite cutoff. With moments it converges badly in VASP at these settings. In our tests on 16 small magnets a tenth of its runs failed, and only four crystals had a result after four or more hours on 16 CPUs. Four elements that it doesn't take here converged in it to energies that seem too low by over 0.1 eV per atom, and a compound could do the same.", "caveats": ["In our tests this functional took one or more elements, which it isn't run on, to energies that seem too low by over 0.1 eV per atom. A compound could do the same."]}, "structure": {"cell": {"a": 12.604, "b": 22.616, "c": 7.27}, "sites": [["Na", "16b", 0.0821, 0.2039, 0], ["Ga", "16b", 0.1093, 0.1169, 0.5394], ["Ge", "8a", 0, 0, 0.2525], ["S", "16b", 0.0496, 0.4245, 0.5785], ["S", "16b", 0.0638, 0.3609, 0.0724], ["S", "16b", 0.1106, 0.2729, 0.6767]], "relaxed_in": "r²SCAN-L", "starting_structure": "a measured one from the Crystallography Open Database", "before_relaxation": {"space_group": "Fdd2", "cell": {"a": 12.405, "b": 22.73, "c": 7.274}, "sites": [["Na", "16b", 0.0814, 0.2052, 0], ["Ga", "16b", 0.1151, 0.1153, 0.5307], ["Ge", "8a", 0, 0, 0.259], ["S", "16b", 0.0478, 0.4241, 0.5792], ["S", "16b", 0.0608, 0.3635, 0.0667], ["S", "16b", 0.1069, 0.2725, 0.6837]]}}, "values": {"volume_Å3_per_atom": 23.55, "density_g_per_cm3": 2.89, "formation_energy_eV_per_atom": -0.931, "band_gap_eV": 2.98, "least_direct_gap_eV": 2.98, "magnetic_order": "none"}, "measured": ["Measured at an unlisted temperature: a = 12.405 Å, b = 22.730 Å and c = 7.274 Å (Yohannan and Vidyasagar, Journal of Solid State Chemistry, 2016; COD 1561497). The relaxed volume is 1.0% larger. In the measured cell, the relaxed fractional coordinates put every atom within 0.10 Å of its measured place."], "notes_on_the_results": {"notes": ["Relaxed Na₂Ga₂GeS₆: space group Fdd2, 22 atoms in the primitive cell, 23.55 Å³ per atom, 2.89 g/cm³", "Neighbours: Na has 6 S (4 at 2.79 to 2.89 and 2 at 3.39 to 3.60 Å) [1 more S at 3.90 Å]. Ga has 4 S at 2.25 to 2.32 Å [GaS₄ tetrahedron, angles 101 to 115°]. Ge has 4 S (2 at 2.21 and 2 at 2.23 Å) [GeS₄ tetrahedron]. S1 has 1 Ge at 2.21 Å, 1 Ga at 2.32 Å (Ge–S–Ga 101°) and 2 Na at 2.89 and 3.39 Å. S2 has 2 Ga at 2.25 and 2.28 Å (108° apart) and 2 Na at 2.79 and 3.60 Å. S3 has 1 Ge at 2.23 Å, 1 Ga at 2.31 Å (Ge–S–Ga 107°) and 2 Na at 2.80 and 2.84 Å. The shortest Ga–Ge distance is 3.50 Å, Ga–Ga 3.66 Å and Na–Ga 3.86 Å.", "Formation energy: −0.931 eV per atom, from bcc Na (space group Im-3m), α-Ga (space group Cmce), Ge (space group Fd-3m) and orthorhombic S₈ (space group Fddd).", "Magnetism: no moments survive from a start with parallel spins.", "Band gap (r²SCAN-L): 2.98 eV, direct, at Γ."]}, "run_times": {"this_calculation": ["VASP, r²SCAN-L single point, 2 runs (22 atoms): 4.1 min (15 k-points, spin-polarised, light settings) and 7.4 min (48 k-points) on 16 vCPUs.", "The learned potential PET-OMat, finite-difference Hessian to precondition DFT's relaxation (22 atoms): 12 s on 4 vCPUs (AMD EPYC).", "VASP, r²SCAN-L relaxation (22 atoms, 15 k-points, 3 steps): 10 min on 16 vCPUs (Intel Xeon).", "VASP, r²SCAN-L single point with band energies (22 atoms, 20 k-points, bands at 31 k-points): 7.4 min on 16 vCPUs (Intel Xeon).", "Together these used 7.7 vCPU-hours."]}}